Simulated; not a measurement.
{"formula": "BaCr(PO4)2", "space_group": "P-3", "property": "infrared spectrum", "method": {"name": "r²SCAN+U (U = 1 eV on Cr), from the harmonic vibrations at Γ and the Born charges, with those charges from Berry phases, and with the electronic permittivity in HSE06", "program": "dft", "known_error": "In our tests of r²SCAN on 200 measured infrared and Raman lines of 41 crystals, half of the frequencies were within 1.6% and nine in ten within 7%, soft ones worst, but no intensity was compared with a measurement; none of those tests was on a magnet."}, "notes": ["In our tests HSE06's electronic permittivity was 5% below the measured one in MnO, and 7 to 25% below PBEsol+U's in four oxides.", "By symmetry, the optical modes are 5Ag + 5Eg, seen in Raman spectra alone; and 6Au + 6Eu, seen in infrared spectra alone.", "Only a few kinds of bond are examined in naming a mode's motion, so it may also stretch others.", "The lines are at their harmonic, transverse frequencies. Stability away from Γ wasn't calculated. Intensities are areas, averaged over directions and for a mole of the formula as it's written. A relative one has the largest as 100, and is null where symmetry forbids the line. Brackets give the direction of the field that is absorbed. Only the main shares of the kinetic energy are given.", "The remaining notes are on the crystal's structure and ground state.", "r²SCAN+U can choose the wrong magnetic order, or give one to a crystal that really has none."], "caution": "The crystal's structure or ground state is in some doubt; see the notes after the results.", "structure": {"cell": {"a": 4.84, "c": 7.595}, "sites": [["Ba", "1a", 0, 0, 0], ["Cr", "1b", 0, 0, 0.5], ["P", "2d", "1/3", "2/3", 0.2868], ["O", "2d", "1/3", "2/3", 0.087], ["O", "6g", 0.0607, 0.3406, 0.3506]], "relaxed_in": "r²SCAN+U (U = 1 eV on Cr)", "starting_structure": "a calculated one from the Alexandria database"}, "values": {"infrared_active_lines": 12, "strongest_line_cm-1": 945, "its_intensity_km_per_mol": 7490, "total_intensity_km_per_mol": 14526, "highest_polar_longitudinal_frequency_cm-1": 1152, "lines": [{"frequency_cm-1": 87, "symmetry": "Eu (⊥ c)", "relative_intensity": 0, "raman_active": false, "kinetic_energy": "Ba 61%, O 20%"}, {"frequency_cm-1": 95, "symmetry": "Au (∥ c)", "relative_intensity": 3, "raman_active": false, "kinetic_energy": "Ba 62%, O 26%"}, {"frequency_cm-1": 125, "symmetry": "Eg", "relative_intensity": null, "raman_active": true, "kinetic_energy": "O 91%", "motion": "turns PO₄ groups"}, {"frequency_cm-1": 193, "symmetry": "Eu (⊥ c)", "relative_intensity": 4, "raman_active": false, "kinetic_energy": "O 95%", "motion": "turns PO₄ groups"}, {"frequency_cm-1": 222, "symmetry": "Eg", "relative_intensity": null, "raman_active": true, "kinetic_energy": "O 83%, P 17%", "motion": "shifts PO₄ groups"}, {"frequency_cm-1": 231, "symmetry": "Ag", "relative_intensity": null, "raman_active": true, "kinetic_energy": "O 70%, P 30%", "motion": "shifts PO₄ groups"}, {"frequency_cm-1": 297, "symmetry": "Au (∥ c)", "relative_intensity": 0, "raman_active": false, "kinetic_energy": "O 79%, Cr 19%", "motion": "turns PO₄ groups"}, {"frequency_cm-1": 328, "symmetry": "Eu (⊥ c)", "relative_intensity": 32, "raman_active": false, "kinetic_energy": "Cr 50%, O 48%"}, {"frequency_cm-1": 356, "symmetry": "Ag", "relative_intensity": null, "raman_active": true, "kinetic_energy": "O 88%", "motion": "turns PO₄ groups"}, {"frequency_cm-1": 425, "symmetry": "Eu (⊥ c)", "relative_intensity": 11, "raman_active": false, "kinetic_energy": "O 82%", "motion": "bends PO₄ groups"}, {"frequency_cm-1": 439, "symmetry": "Eg", "relative_intensity": null, "raman_active": true, "kinetic_energy": "O 97%", "motion": "bends PO₄ groups"}, {"frequency_cm-1": 458, "symmetry": "Au (∥ c)", "relative_intensity": 2, "raman_active": false, "kinetic_energy": "Cr 51%, O 32%, P 16%"}, {"frequency_cm-1": 519, "symmetry": "Au (∥ c)", "relative_intensity": 7, "raman_active": false, "kinetic_energy": "O 73%, P 16%", "motion": "bends PO₄ groups"}, {"frequency_cm-1": 538, "symmetry": "Ag", "relative_intensity": null, "raman_active": true, "kinetic_energy": "O 84%, P 16%", "motion": "bends PO₄ groups"}, {"frequency_cm-1": 596, "symmetry": "Eg", "relative_intensity": null, "raman_active": true, "kinetic_energy": "O 61%, P 39%", "motion": "bends PO₄ groups"}, {"frequency_cm-1": 626, "symmetry": "Eu (⊥ c)", "relative_intensity": 7, "raman_active": false, "kinetic_energy": "O 58%, P 30%", "motion": "bends PO₄ groups"}, {"frequency_cm-1": 887, "symmetry": "Eg", "relative_intensity": null, "raman_active": true, "kinetic_energy": "O 67%, P 33%", "motion": "stretches P–O antisymmetrically"}, {"frequency_cm-1": 945, "symmetry": "Eu (⊥ c)", "relative_intensity": 100, "raman_active": false, "kinetic_energy": "O 63%, P 36%", "motion": "stretches P–O antisymmetrically"}, {"frequency_cm-1": 992, "symmetry": "Au (∥ c)", "relative_intensity": 6, "raman_active": false, "kinetic_energy": "O 95%", "motion": "stretches P–O symmetrically"}, {"frequency_cm-1": 1004, "symmetry": "Ag", "relative_intensity": null, "raman_active": true, "kinetic_energy": "O 100%", "motion": "stretches P–O symmetrically"}, {"frequency_cm-1": 1068, "symmetry": "Au (∥ c)", "relative_intensity": 21, "raman_active": false, "kinetic_energy": "O 61%, P 39%", "motion": "stretches P–O antisymmetrically"}, {"frequency_cm-1": 1138, "symmetry": "Ag", "relative_intensity": null, "raman_active": true, "kinetic_energy": "O 58%, P 42%", "motion": "stretches P–O antisymmetrically"}]}, "ground_state": {"method": "r²SCAN+U", "program": "dft", "energy_above_hull_meV_per_atom": 16, "magnetic_order": "ferromagnetic", "kind_of_order_is_decided_in_this_method": false}, "notes_on_the_results": {"notes": ["The Born charges, as means over directions and each element's atoms, are 2.85 for Ba, 5.31 for Cr, 4.38 for P and −2.12 for O. A line's dipole needn't follow from the mean Born charges, since their principal values run from 3.39 to 4.88 for P and from −4.03 to −1.11 for O.", "The remaining notes are on the crystal's structure and ground state.", "Another structure of this formula, one from OQMD in space group C2/m, lies 9 meV per atom below the crystal.", "The magnetic order is undecided, since the lowest states are too close to rank with confidence.", "In our tests on oxides of tetravalent or pentavalent Cr, so narrow a gap in r²SCAN with a U was typically a quarter of HSE06's. So it may be several times too narrow, though the only one that we could set against measurement was too wide."]}, "run_times": {"this_property": ["r²SCAN+U finite-difference Γ-point phonons with their ground state (12 atoms, 288 k-points, spin-polarised): 7.2 min on 16 vCPUs (Intel Xeon).", "r²SCAN+U single point with Berry-phase polarisation, 13 runs (12 atoms, 320 k-points, spin-polarised): 28 to 57 s each on 16 vCPUs (Intel Xeon), summing to 10 min.", "HSE06 single point (12 atoms, 75 k-points, spin-polarised): 77 s on 16 vCPUs (Intel Xeon).", "HSE06 DFPT permittivity and Born charges with their ground state (12 atoms, 75 k-points, further k-points of its own for the field's response, spin-polarised): 3.3 min on 32 vCPUs (Intel Xeon).", "Together these used 6.7 vCPU-hours."]}}